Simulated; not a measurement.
{"formula": "LiFeMoO4Cl", "space_group": "P2_1/m", "property": "altermagnetism and spin splitting", "method": {"name": "r²SCAN+U (U = 2.5 eV on Fe and 2.7 eV on Mo)", "program": "dft", "known_error": "Its classing of a given order agreed with a second analysis for all 137 antiferromagnets in our tests, so it is as sure as the calculated order and structure."}, "notes": ["These values belong to the calculated collinear order, which may well not be the real one, and another order would have others.", "The remaining notes are on the crystal's structure and ground state.", "In our tests on oxides, the gap in r²SCAN with a U missed measured ones by 0.5 eV on average, and was about as often too wide as too narrow.", "r²SCAN+U can choose the wrong magnetic order, or give one to a crystal that really has none."], "values": {"is_altermagnet": false, "largest_spin_moment_within_a_sphere_μB": 3.39}, "structure": {"cell": {"a": 5.061, "b": 6.879, "c": 7.094, "beta": 91.85}, "sites": [["Li", "2a", 0, 0, 0], ["Fe", "2e", 0.3193, 0.25, 0.2505], ["Mo", "2e", 0.5002, 0.25, 0.7632], ["O", "2e", 0.2467, 0.25, 0.9316], ["O", "2e", 0.3526, 0.25, 0.5389], ["O", "4f", 0.2975, 0.5396, 0.2058], ["Cl", "2e", 0.8119, 0.25, 0.2261]], "relaxed_in": "r²SCAN+U (U = 2.5 eV on Fe and 2.7 eV on Mo)", "starting_structure": "a measured one from the Crystallography Open Database"}, "ground_state": {"method": "r²SCAN+U", "program": "dft", "energy_above_hull_meV_per_atom": 0, "magnetic_order": "antiferromagnetic"}, "notes_on_the_results": {"notes": ["In the calculated order, spins are opposed in all of the Fe–Fe pairs at 5.06 Å and in all at 5.22 Å. The real crystal's pattern can be another.", "It isn't an altermagnet, since a translation takes one spin's atoms to the other's, which makes the two spins' bands the same at every k-point. None of the orders that were searched is one."]}}